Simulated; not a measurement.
{"formula": "CsCeIn2Br6", "space_group": "R3", "property": "refractive index and optical absorption", "method": {"name": "r²SCAN+U by independent particles, moved to HSE06's gap, without excitons, local fields, phonons or spin–orbit coupling", "program": "dft", "known_error": "We have no test on magnets, and in our tests on 54 other crystals with direct gaps over 1.2 eV, it missed the refractive index measured below the gap by 3% on average."}, "notes": ["In a magnet one shift for all transitions is crude, and those within an ion's own shell, which colour many such crystals, are missing. r²SCAN+U misplaces the f levels of Ce, so the transitions from or to them are unreliable.", "Spin–orbit coupling, which is left out, splits a partly filled f shell, and may change the gap and this spectrum markedly.", "The onsets share the error of HSE06's gap. We have no test on such magnets, and in our tests on 44 magnetic insulators of 3d metals HSE06 missed the measured gap by 0.7 eV on average.", "The remaining notes are on the crystal's structure and ground state.", "In our tests on UO₂, CeO₂ and CeF₃, the gap in r²SCAN+U was about 1 to 3 eV too narrow (against the measured gaps in Chen and Kaltsoyannis, J. Phys. Chem. C 126, 11426, 2022; Lukens et al., Chemical Science, 2023; and Itoh et al., Journal of Luminescence, 2009).", "r²SCAN+U can choose the wrong magnetic order, or give one to a crystal that really has none."], "caution": "Some of these results are doubtful; see the notes after them.", "structure": {"cell": {"a": 8.35, "c": 21.198}, "sites": [["Cs", "3a", 0, 0, 0], ["Ce", "3a", 0, 0, 0.4792], ["In", "3a", 0, 0, 0.2779], ["In", "3a", 0, 0, 0.7931], ["Br", "9b", 0.0319, 0.3124, 0.5504], ["Br", "9b", 0.0463, 0.7576, 0.3878]], "relaxed_in": "r²SCAN+U (U = 1 eV on Ce)", "starting_structure": "a calculated one from the Alexandria database"}, "values": {"refractive_index_at_long_wavelengths": 1.81, "electronic_permittivity": 3.26, "refractive_index_at_589_nm": 1.85, "refractive_index_at_589_nm_by_polarisation": {"across c": 1.86, "along c": 1.84}, "birefringence_at_long_wavelengths": 0.015, "birefringence_at_589_nm": 0.017, "abbe_number": 23, "onset_of_direct_absorption_at_1_per_μm_eV": 3.94, "onset_above_band_gap_eV": 0.29, "onset_of_direct_absorption_at_10_per_μm_eV": 5.21, "direct_absorption_at_589_nm_per_μm": 0, "efficiency_of_an_ideal_solar_cell_0.5_μm_thick_by_direct_absorption_percent": 0.1}, "ground_state": {"method": "r²SCAN+U", "program": "dft", "energy_above_hull_meV_per_atom": 49, "magnetic_order": "ferromagnetic", "kind_of_order_is_decided_in_this_method": false}, "notes_on_the_results": {"notes": ["Every transition is moved up by 1.55 eV, which makes the least direct gap 3.67 eV, as in HSE06. That is also its band gap, to within 0.02 eV.", "The transition across r²SCAN+U's least direct gap, at Γ, is forbidden or nearly so: its Kane energy 2|p|²/m is under 0.01 eV. The first transition at that point whose mean Kane energy is 1 eV or more lies 1.35 eV higher.", "Some polarisation reaches 1 per μm at 3.93 eV, but from 4.07 to 4.61 eV none does, and only at 4.66 eV do they all. By axis, it is first reached at 3.93 eV across c and 4.66 eV along c. In between, the strongest absorption falls back to 0.00 per μm, at 4.15 eV.", "Up to 11 eV, the mean ε₂, smoothed by 0.1 eV, has peaks of 5.2 at 5.7 eV, 5.4 at 7.2 eV and 3.4 at 9.2 eV.", "A weaker band lies below the main absorption, and the onset at 1 per μm may be either's.", "The remaining notes are on the crystal's structure and ground state.", "The magnetic order is undecided, since the lowest states are too close to rank with confidence. The spins lie 8.3 Å or more apart and hardly couple, so they would be paramagnetic at all but the lowest temperatures."]}, "run_times": {"this_property": ["HSE06 single point with band energies (10 atoms, 16 k-points, bands at 4 k-points, spin-polarised): 2.5 min on 16 vCPUs (Intel Xeon).", "r²SCAN+U single point with independent-particle optics, 2 runs (10 atoms, 128 k-points, spin-polarised): 76 s (1 k-point for the optics, 35 empty bands) and 3.1 min (83 empty bands, k·p interpolation between the k-points) on 16 vCPUs.", "Together these used 1.8 vCPU-hours."]}}